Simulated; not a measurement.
{"formula": "TiCuSi", "space_group": "P-62m", "property": "plasma frequency and Fermi velocity", "method": {"name": "r²SCAN", "program": "Our DFT code and BoltzTraP2 26.3.1", "known_error": "In our tests on 28 metals, its plasma frequencies missed the measured ones by 13% in the median and were mostly too high, most of all in the magnets Fe and FeSn, at 1.7 and 2.6 times the measured."}, "notes": ["BoltzTraP2 interpolated the bands from 189 irreducible k-points. The sums over the Fermi surface are at 300 K, without spin–orbit coupling. The plasma frequency is Drude's, unscreened. All electrons are taken to have one mean free path λ, which isn't calculated. Correlations that make electrons heavier are left out.", "These are the figures of the magnetic order that is given, and can change much with that order.", "The remaining notes are on the crystal's structure and ground state.", "r²SCAN can give a metal moments that are too large, or that the real one lacks, and can choose the wrong order."], "caution": "Some of these results are doubtful; see the notes after them.", "structure": {"cell": {"a": 6.128, "c": 3.784}, "sites": [["Ti", "3f", 0.4253, 0, 0], ["Cu", "3g", 0.7568, 0, 0.5], ["Si", "1a", 0, 0, 0], ["Si", "2d", "1/3", "2/3", 0.5]], "relaxed_in": "r²SCAN", "starting_structure": "a calculated one from the Alexandria database"}, "values": {"plasma_frequency_eV": 1.18, "rms_fermi_velocity_1e5_m_per_s": 1.86, "resistivity_times_mean_free_path_1e-16_ohm_m2": 69.6, "lowest_plasma_frequency_eV": 1.15, "highest_plasma_frequency_eV": 1.24, "resistivity_times_mean_free_path_along_best_axis_1e-16_ohm_m2": 64.4, "resistivity_times_mean_free_path_along_worst_axis_1e-16_ohm_m2": 72.6}, "ground_state": {"method": "r²SCAN", "program": "our DFT code", "energy_above_hull_meV_per_atom": 25, "magnetic_order": "antiferromagnetic"}, "repeats": [{"of": "a sum over the Fermi surface", "report": ["Fermi surface at 300 K, on the structure that our DFT code relaxed, by BoltzTraP2 on VASP's bands in r²SCAN without spin–orbit coupling.", "The plasma frequency is 1.11 eV in the ab plane and 1.19 along c, with a root mean square of 1.14. The root-mean-square velocity is 1.84 × 10⁵ m/s. On its own k-mesh and at 300 K, this sum has 0.20 states per eV and atom at the Fermi level.", "With one mean free path for all electrons, the resistivity times that path is 76.4 × 10⁻¹⁶ Ω m² in the ab plane and 69.9 along c, with a harmonic mean of 74.1.", "Each run chooses its own uniform k-mesh, which here has 2,700 points, so part of any difference from another run may be the mesh's."], "run_times": {"this_calculation": ["BoltzTraP2, band interpolation and Boltzmann transport, 3 runs (18 atoms, 12 bands): from 4 s (40 irreducible k-points) to 5 s (189 irreducible k-points) on 4 vCPUs, summing to 13 s."]}}], "notes_on_the_results": {"notes": ["The plasma frequency is 1.15 eV in the ab plane and 1.24 along c, with a root mean square of 1.18. On their own k-mesh, these sums have 0.21 states per eV and atom at the Fermi level.", "The resistivity times λ is 72.6 × 10⁻¹⁶ Ω m² in the ab plane and 64.4 along c, with a harmonic mean of 69.6.", "In this method it has few carriers, whose number rests on a slight overlap of the bands, so these figures are only rough.", "The remaining notes are on the crystal's structure and ground state.", "The crystal lies 25 meV per atom above another structure of this formula, one from the Materials Project in space group Pnma."]}, "run_times": {"this_property": ["Our DFT code, r²SCAN single point with band energies, 5 runs (18 atoms, 448 k-points, spin-polarised): from 32 s (bands at 40 k-points) to 3.1 min (bands at 320 k-points) on 16 vCPUs, summing to 7.6 min.", "BoltzTraP2, band interpolation and Boltzmann transport, 3 runs (18 atoms, 12 bands): from 3 s (40 irreducible k-points) to 5 s (189 irreducible k-points) on 4 vCPUs (AMD EPYC), summing to 11 s.", "Together these used 2.0 vCPU-hours."]}}